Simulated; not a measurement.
{"formula": "Sb2S3", "space_group": "Pnma", "property": "relaxed structure and ground state", "method": {"name": "r²SCAN0", "program": "dft", "in_general": "The crystal is relaxed with density functional theory in a plane-wave PAW code, using r²SCAN0, a hybrid of r²SCAN with a quarter of exact exchange, with spin. DFT starts from a learned potential's guess (PET-MAD or PET-OMat) where that lies near the starting structure, and from the starting structure too where the guess goes far. A few collinear magnetic orders are tried wherever a moment survives, and the relaxation keeps the starting symmetry unless such an order lowers it. All this is at 0 K, for perfectly ordered crystals, without zero-point energy, spin–orbit coupling, a Hubbard U or long-range dispersion forces. Here r²SCAN relaxes each crystal first and searches its magnetic orders. r²SCAN0 then relaxes it again on a coarser k-mesh, and its energy is corrected to the usual mesh by the change that r²SCAN shows between the two. In HSE06, where we tested it, that leaves an error of about 2 meV per atom in an insulator, and up to 20 in a metal. Where both functionals give a crystal no moments and a gap of over 0.15 eV, and r²SCAN shows that the coarser mesh displaces its structure, that is corrected in the same way."}, "structure": {"cell": {"a": 11.827, "b": 3.809, "c": 11.542}, "sites": [["Sb", "4c", 0.0372, 0.25, 0.1748], ["Sb", "4c", 0.3597, 0.25, 0.9653], ["S", "4c", 0.0484, 0.25, 0.617], ["S", "4c", 0.197, 0.25, 0.3132], ["S", "4c", 0.3751, 0.25, 0.5656]], "relaxed_in": "r²SCAN0", "starting_structure": "a measured one from the Crystallography Open Database", "before_relaxation": {"space_group": "Pnma", "cell": {"a": 11.314, "b": 3.837, "c": 11.234}, "sites": [["Sb", "4c", 0.0294, 0.25, 0.174], ["Sb", "4c", 0.3506, 0.25, 0.964], ["S", "4c", 0.0498, 0.25, 0.623], ["S", "4c", 0.2078, 0.25, 0.3081], ["S", "4c", 0.3751, 0.25, 0.5612]]}}, "values": {"volume_Å3_per_atom": 26.0, "density_g_per_cm3": 4.34, "formation_energy_eV_per_atom": -0.285, "band_gap_eV": 2.7, "least_direct_gap_eV": 2.84, "magnetic_order": "none"}, "measured": ["Measured at 293 K: a = 11.314 Å, b = 3.837 Å and c = 11.234 Å (Kyono et al., Physics and Chemistry of Minerals, 2002; COD 9007051). The relaxed volume is 6.6% larger. In the measured cell, the relaxed fractional coordinates put every atom within 0.14 Å of its measured place."], "notes_on_the_results": {"notes": ["Relaxed Sb₂S₃: space group Pnma, 20 atoms in the primitive cell, 26.00 Å³ per atom, 4.34 g/cm³", "Neighbours: Sb1 has 5 S (1 at 2.48, 2 at 2.51 and 2 at 3.23 Å) [SbS₃ trigonal pyramid; 1 more S at 3.37 Å]. Sb2 has 5 S (1 at 2.43, 2 at 2.68 and 2 at 2.81 Å). S1 has 5 Sb (1 at 2.43, 2 at 2.81 and 2 at 3.23 Å). S2 has 3 Sb (1 at 2.48 and 2 at 2.68 Å). S3 has 2 Sb at 2.51 Å (99° apart). The shortest Sb–Sb distance is 3.81 Å.", "The strongest bonds, judged by their lengths, form chains, and the shortest contact between those is Sb–S at 3.37 Å.", "Formation energy: −0.285 eV per atom, from rhombohedral Sb (space group R-3m) and orthorhombic S₈ (space group Fddd).", "Magnetism: no moments.", "r²SCAN had relaxed the crystal to 26.00 Å³ per atom.", "Band gap (r²SCAN0): 2.70 eV, indirect, from Γ to a point near k = (0, 0, 0.44). At their nearest, the two edges' k-points lie 0.24 Å⁻¹ apart. The least direct gap is 2.84 eV, at Γ. On this structure r²SCAN's gap is 1.59 eV, and its least direct gap is 1.64 eV. Here k is in the reciprocal axes of the conventional cell."]}, "run_times": {"this_calculation": ["r²SCAN single point, 2 runs (20 atoms): 11 s (12 k-points) and 47 s (20 k-points, spin-polarised) on 4 vCPUs (Intel Xeon).", "r²SCAN single point (20 atoms, 90 k-points): 8 s on 16 vCPUs (Intel Xeon).", "r²SCAN relaxation, 2 runs (20 atoms): 41 s (90 k-points, 2 steps) and 2.2 min (20 k-points, 8 steps) on 16 vCPUs (Intel Xeon).", "r²SCAN0 relaxation (20 atoms, 12 k-points, 9 steps): 16 min on 16 vCPUs (Intel Xeon).", "r²SCAN single point with band energies, 2 runs (20 atoms, 20 k-points): 14 s (bands at 59 k-points) and 21 s (bands at 21 k-points) on 16 vCPUs (Intel Xeon).", "r²SCAN single point with band energies, 3 runs (20 atoms, 20 k-points): from 17 s (bands at 8 k-points) to 30 s (bands at 17 k-points) on 4 vCPUs (Intel Xeon), summing to 65 s.", "r²SCAN0 single point with band energies (20 atoms, 24 k-points, bands at 2 k-points): 72 s on 32 vCPUs (Intel Xeon).", "Together these used 6.0 vCPU-hours."]}}